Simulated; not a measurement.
{"formula": "Hf2AlN", "space_group": "P6_3/mmc", "property": "shifts of the vibrations at Γ with pressure", "method": {"name": "harmonic modes at Γ, from force constants by perturbation theory in r²SCAN, in cells with 2% less and more volume, with the shape and atoms relaxed", "program": "The DFT code, with our own scripts for the modes and their slopes", "known_error": "In our only test on a metal, Sb, the slope was nearly twice the measured one, while in 14 insulators without moments, half of 62 measured slopes, all under 10 cm⁻¹ per GPa, were met within 0.4."}, "notes": ["A Grüneisen parameter is −d ln ν/d ln V, and a slope is that times the frequency over the bulk modulus, both at zero pressure and 0 K.", "In our tests, two codes' Grüneisen parameters differed by up to 0.15 for lines above 170 cm⁻¹, and mostly by up to 0.4 for those from 90 to 150, and none under 90 was compared. For a line near 90 cm⁻¹ that pressure softens fast, they were −5.9 and −4.4.", "In our tests on 20 non-magnetic metals in r²SCAN, 1.5 times the k-points along each axis changed the highest line's Grüneisen parameter by 3% or less in 18, and by 10 and 14% in the other two.", "The k-points can move a metal's low modes far: in our tests a denser mesh raised one by half in one metal, and made a large imaginary one real in another.", "The values leave out spin–orbit coupling."], "caution": "Some of these results are doubtful; see the notes after them.", "structure": {"cell": {"a": 3.184, "c": 14.238}, "sites": [["Hf", "4f", "1/3", "2/3", 0.5897], ["Al", "2c", "1/3", "2/3", 0.25], ["N", "2a", 0, 0, 0]], "relaxed_in": "r²SCAN", "starting_structure": "a calculated one from the Alexandria database"}, "values": {"highest_mode_slope_cm-1_per_GPa": 4.2, "highest_mode_gruneisen_parameter": 1.3, "least_gruneisen_parameter_of_modes_from_50_cm-1": 1.18, "modes": [{"frequency_cm-1": 61, "symmetry": "E2u", "allowed_in": "neither Raman nor infrared", "gruneisen_parameter": 1.6, "slope_cm-1_per_GPa": 0.6, "kinetic_energy_and_motion": "Hf 97%"}, {"frequency_cm-1": 88, "symmetry": "B2u", "allowed_in": "neither Raman nor infrared", "gruneisen_parameter": 1.8, "slope_cm-1_per_GPa": 1.0, "kinetic_energy_and_motion": "Hf 97%"}, {"frequency_cm-1": 101, "symmetry": "E2g", "allowed_in": "Raman", "gruneisen_parameter": 1.4, "slope_cm-1_per_GPa": 0.8, "kinetic_energy_and_motion": "Hf 91%"}, {"frequency_cm-1": 115, "symmetry": "E1g", "allowed_in": "Raman", "gruneisen_parameter": 1.5, "slope_cm-1_per_GPa": 1.1, "kinetic_energy_and_motion": "Hf 100%"}, {"frequency_cm-1": 153, "symmetry": "B1g", "allowed_in": "neither Raman nor infrared", "gruneisen_parameter": 1.3, "slope_cm-1_per_GPa": 1.2, "kinetic_energy_and_motion": "Hf 92%"}, {"frequency_cm-1": 185, "symmetry": "E1u", "allowed_in": "infrared", "gruneisen_parameter": 1.83, "slope_cm-1_per_GPa": 2.0, "kinetic_energy_and_motion": "Al 93%"}, {"frequency_cm-1": 185, "symmetry": "E2g", "allowed_in": "Raman", "gruneisen_parameter": 1.82, "slope_cm-1_per_GPa": 2.0, "kinetic_energy_and_motion": "Al 91%"}, {"frequency_cm-1": 186, "symmetry": "A1g", "allowed_in": "Raman", "gruneisen_parameter": 1.18, "slope_cm-1_per_GPa": 1.3, "kinetic_energy_and_motion": "Hf 100%"}, {"frequency_cm-1": 328, "symmetry": "B1g", "allowed_in": "neither Raman nor infrared", "gruneisen_parameter": 2.16, "slope_cm-1_per_GPa": 4.3, "kinetic_energy_and_motion": "Al 92%"}, {"frequency_cm-1": 339, "symmetry": "A2u", "allowed_in": "infrared", "gruneisen_parameter": 2.06, "slope_cm-1_per_GPa": 4.2, "kinetic_energy_and_motion": "Al 93%"}, {"frequency_cm-1": 471, "symmetry": "A2u", "allowed_in": "infrared", "gruneisen_parameter": 1.65, "slope_cm-1_per_GPa": 4.7, "kinetic_energy_and_motion": "N 96%; stretches Hf–N"}, {"frequency_cm-1": 478, "symmetry": "B2u", "allowed_in": "neither Raman nor infrared", "gruneisen_parameter": 1.58, "slope_cm-1_per_GPa": 4.6, "kinetic_energy_and_motion": "N 97%; stretches Hf–N"}, {"frequency_cm-1": 531, "symmetry": "E2u", "allowed_in": "neither Raman nor infrared", "gruneisen_parameter": 1.31, "slope_cm-1_per_GPa": 4.2, "kinetic_energy_and_motion": "N 97%; stretches Hf–N"}, {"frequency_cm-1": 532, "symmetry": "E1u", "allowed_in": "infrared", "gruneisen_parameter": 1.3, "slope_cm-1_per_GPa": 4.2, "kinetic_energy_and_motion": "N 96%; stretches Hf–N"}], "bulk_modulus_GPa": 166, "percent_change_of_axes_for_1_percent_of_volume": {"a": 0.32, "c": 0.35}}, "ground_state": {"method": "r²SCAN", "program": "dft", "energy_above_hull_meV_per_atom": 34, "magnetic_order": "none"}, "notes_on_the_results": {"notes": ["If it's really a metal, free electrons largely hide the infrared lines.", "A separate calculation of its harmonic spectrum, by frozen waves, found no imaginary mode at its own wavevectors."]}, "run_times": {"this_property": ["r²SCAN relaxation in a fixed cell, 5 runs (8 atoms, 1,024 k-points): from 13 s (3 steps) to 22 s (2 steps) on 16 vCPUs (Intel Xeon), summing to 86 s.", "r²SCAN DFPT Γ-point phonons with their ground state, 3 runs (8 atoms, 1,024 k-points): 7.5 to 9.1 min each on 16 vCPUs (Intel Xeon), summing to 26 min.", "Together these used 7.2 vCPU-hours."]}}